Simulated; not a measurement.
{"formula": "ZnGaON", "space_group": "Pmc2_1", "property": "effective masses", "method": {"name": "r²SCAN without spin–orbit coupling or phonons, as the bare bands' conductivity masses, averaged over each edge's carriers at 300 K", "program": "The DFT code and BoltzTraP2 26.3.1", "known_error": "In our tests against HSE06 with spin–orbit coupling, r²SCAN's mean masses were 8% off for the electrons of 12 semiconductors and 13% off for the holes of nine, which were mostly too light."}, "notes": ["A carrier's mass is the harmonic mean over directions.", "The distance to the next band is the least at one k-point, among the states within 0.1 eV of the edge.", "The remaining notes are on the crystal's structure and ground state.", "The gap of an oxide of Zn, Cd, In or tetravalent Sn in r²SCAN is often half the real one."], "structure": {"cell": {"a": 3.203, "b": 5.593, "c": 5.199}, "sites": [["Zn", "2a", 0, 0.1532, 0], ["Ga", "2b", 0.5, 0.329, 0.4868], ["O", "2b", 0.5, 0.3481, 0.8582], ["N", "2a", 0, 0.1821, 0.3791]], "relaxed_in": "r²SCAN", "starting_structure": "a calculated one from the Open Quantum Materials Database"}, "values": {"electron_mass_mₑ": 0.19, "electron_masses_by_direction_mₑ": {"along c": 0.18, "along b": 0.19, "along a": 0.22}, "electron_density_of_states_mass_mₑ": 0.19, "effective_density_of_conduction_states_at_300_K_per_cm3": 2e+18, "conduction_bottom_at": "Γ", "distance_to_the_next_conduction_band_eV": 3.3, "hole_mass_mₑ": 1.4, "hole_masses_by_direction_mₑ": {"along b": 0.77, "along c": 1.9, "along a": 3.5}, "hole_density_of_states_mass_mₑ": 2.0, "effective_density_of_valence_states_at_300_K_per_cm3": 6.9e+19, "valence_top_at": "Γ", "distance_to_the_next_valence_band_eV": 0.01}, "ground_state": {"method": "r²SCAN", "program": "dft", "energy_above_hull_meV_per_atom": 42, "magnetic_order": "none"}, "notes_on_the_results": {"notes": ["The remaining notes are on the crystal's structure and ground state.", "The crystal lies 42 meV per atom above another structure of this formula, one from our own calculations in space group P3m1."]}, "run_times": {"this_property": ["r²SCAN single point with band energies, 4 runs (8 atoms, 90 k-points): from 8 s (bands at 1 k-point) to 19 s (bands at 269 k-points) on 4 vCPUs (AMD EPYC), summing to 58 s.", "r²SCAN single point with band energies, 2 runs (8 atoms, 90 k-points, bands at 320 k-points): 7 to 8 s each on 16 vCPUs (AMD EPYC).", "BoltzTraP2, band interpolation and Boltzmann transport (8 atoms, 4 bands, 602 irreducible k-points): 8 s on 4 vCPUs (AMD EPYC).", "Together these used 8.4 vCPU-minutes."]}}